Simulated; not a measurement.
{"formula": "K3Cr2P3S12", "space_group": "P2_1/c", "property": "the gap and the moments in a hybrid functional", "method": {"name": "a hybrid functional, starting from the crystal as relaxed in r²SCAN+rVV10", "program": "dft", "settings": {"hybrid": "B3LYP"}, "run_in": "B3LYP", "as_run": ["The DFT code calculated the crystal as relaxed in r²SCAN+rVV10, with no atom moved and in its magnetic order, in B3LYP, which has 20% exact exchange at every range, with parameters fitted to molecules."], "in_general": "Bands and any moments are made self-consistent in the hybrid from the ground state's magnetic order, with atoms held and without spin–orbit coupling. The less a crystal screens, the more exact exchange it needs. In our tests against 125 nonmagnetic solids' measured gaps, HSE06 was mostly nearer where PBE0 gave under 5 eV, which averaged 0.5 too wide. PBE0 was nearer above. Beyond 6.5 eV both fell short. The DFT code gives the levels and the moments, and our own scripts find the band edges among them."}, "notes": ["The DFT code calculated the crystal as relaxed in r²SCAN+rVV10, with no atom moved and in its magnetic order, in B3LYP, which has 20% exact exchange at every range, with parameters fitted to molecules."], "values": {"band_gap_by_B3LYP_in_eV": 3.48}, "structure": {"cell": {"a": 9.711, "b": 11.987, "c": 19.288, "beta": 113.69}, "sites": [["K", "4e", 0.1938, 0.1324, 0.1998], ["K", "4e", 0.2786, 0.0723, 0.5455], ["K", "4e", 0.2996, 0.0742, 0.8813], ["Cr", "4e", 0.2394, 0.7249, 0.7911], ["Cr", "4e", 0.2261, 0.7169, 0.6028], ["P", "4e", 0.0268, 0.1801, 0.3522], ["P", "4e", 0.2471, 0.7444, 0.4491], ["P", "4e", 0.4867, 0.6216, 0.7468], ["S", "4e", 0.0621, 0.6553, 0.6667], ["S", "4e", 0.0571, 0.6262, 0.0719], ["S", "4e", 0.0845, 0.6117, 0.2527], ["S", "4e", 0.1156, 0.6492, 0.8669], ["S", "4e", 0.1202, 0.6299, 0.477], ["S", "4e", 0.2476, 0.1714, 0.3877], ["S", "4e", 0.2915, 0.1142, 0.7114], ["S", "4e", 0.3918, 0.6797, 0.4061], ["S", "4e", 0.3827, 0.553, 0.6405], ["S", "4e", 0.3741, 0.684, 0.0507], ["S", "4e", 0.3973, 0.7147, 0.2272], ["S", "4e", 0.3935, 0.5593, 0.8171]], "relaxed_in": "r²SCAN+rVV10", "starting_structure": "a measured one from the Crystallography Open Database"}, "notes_on_the_results": {"notes": ["Band gap (B3LYP): 3.48 eV, indirect, from Γ to the zone-boundary point k = (0, 0.5, 0). At their nearest, the two edges' k-points lie 0.26 Å⁻¹ apart. The least direct gap is 3.49 eV, at the zone-boundary point k = (0, 0.5, 0). r²SCAN+rVV10's own gap is 2.15 eV, from the zone-boundary point k = (0.5, 0, 0) to the zone-boundary point k = (0, 0.5, 0), and its least direct gap is 2.17 eV. Here k is in the reciprocal axes of the conventional cell.", "Moments in B3LYP: Cr1 2.76 (2.72 before), Cr2 2.76 (2.72 before) μB, with a net moment of 0.00 μB per formula unit."]}, "run_times": {"this_calculation": ["B3LYP single point with band energies (80 atoms, 4 k-points, bands at 2 k-points, spin-polarised): 4.5 min on 32 vCPUs (AMD EPYC)."]}}